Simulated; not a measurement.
{"material": "P4₂/mnm RuO₂(110) on I-4 Ni₃P(110)", "family": "joints between two conductors", "design": {"substrate": "Ni3P", "film": "RuO2", "fit": 1}, "method": "One abrupt interface between two stoichiometric slabs in vacuum, at 0 K, with the film strained to the substrate. Indices are on the axes of each space group's standard setting. Each crystal was relaxed beforehand in r²SCAN+rVV10 in VASP. The learned potential PET-MAD ranked its faces and endings, and with D3 chose the arrangement, and but for magnetic metals and some other magnets set the film's thinning and inner displacements and each slab's far face, which DFT holds as they are. r²SCAN+rVV10 in our DFT code (PAW, 480 eV, dipole correction) relaxed up to 6 Å on each side of the interface, and the same atoms of each slab alone, for up to three pairs of endings. The values are those of the pair with the highest work of separation less the cost of its two cuts, which is the potential's less what the bare slabs gain in DFT.", "check_against_measurements": {"summary": "The works were compared with published values for 30 pairs. The 6 pairs of solid elements, whose values rest on estimated surface energies, were 0.27 J/m² off (root mean square), but the 24 of a metal on a carbide, nitride or boride, mostly measured as liquid drops and then raised by 28% (the median by which the solid metals' calculated surface energies exceed their liquids' measured surface tensions), were 1.3 J/m² too high on average, and their differences hardly beat predicting none (1.15 against 1.26 J/m²). The work functions of 41 faces, nearly all of elements, were 0.31 eV off, and 0.11 eV too low on average. Works between other compounds, and the distance, are unchecked. About a fifth of the library was added after this comparison: most of its magnets, ordered alloys and semimetals, every crystal of over 24 atoms, and those with Pr, Nd or a noble gas.", "properties": {"work of separation": {"bar": "missed, with an error in a change of 1.18 J/m², against a bar of 0.45 and 1.44 for predicting no change", "least_change_taken_as_resolved": "1.45 J/m²"}, "contact potential": {"bar": "missed, with an error in a change of 0.41 eV, against a bar of 0.30 and 0.82 for predicting no change", "least_change_taken_as_resolved": "0.45 eV"}}}, "warnings": ["Nothing tests how far the two crystals would react in time, or whether this interface could be grown. Other faces, endings or oxygen contents can give very different values."], "substrate": {"formula": "Ni3P", "space_group": "I-4", "lattice_lengths_A": [8.844, 8.844, 4.317], "face": "(110)", "cells_in_the_ending": 1, "outer_planes_before_relaxing": "Ni₂, NiP at 0.4 Å, P at 1.0 Å, Ni at 1.3 Å", "on_the_relaxed_bare_face": "each element's outermost atom lies at a depth of 0.0 Å for Ni and 0.1 Å for P", "bare_work_function_eV": 4.89}, "film": {"formula": "RuO2", "space_group": "P4_2/mnm", "lattice_lengths_A": [4.469, 4.469, 3.11], "face": "(110)", "cells_in_the_ending": 1, "outer_planes_before_relaxing": "O, Ru₂O₂ at 1.2 Å, O at 2.5 Å", "on_the_relaxed_bare_face": "each element's outermost atom lies at a depth of 0.0 Å for O and 1.1 Å for Ru", "note": "The lattice lengths are the unstrained crystal's, and the bare levels the strained film's.", "bare_work_function_eV": 5.49}, "fit": "4 cells of RuO₂(110) on 3 of Ni₃P(110), with [1-1-2] along [1-13], in 81.0 Å² and 192 atoms; the film is strained by +2.5% and +0.5% in the plane and −0.2% along its normal", "values": {"work_of_separation_J_per_m2": 1.66, "shortest_distance_across_A": 1.67, "contact_potential_eV": 0.61}, "standard_errors": {}, "definitions": {"work_of_separation_J_per_m2": "The energy to part the interface into two relaxed slabs, with the film still strained.", "shortest_distance_across_A": "The shortest distance between an atom of the substrate and one of the film.", "contact_potential_eV": "The film's work function less the substrate's, on the bare faces that join."}, "search": ["the learned potential PET-MAD, with D3's dispersion, relaxed 32 placings, and has a work of separation of 1.73 J/m² for this one", "Ni₃P ends, before relaxing and in one cell of its face, in Ni₂, NiP at 0.4 Å, P at 1.0 Å, Ni at 1.3 Å", "RuO₂ ends, before relaxing and in one cell of its face, in O, Ru₂O₂ at 1.2 Å, O at 2.5 Å"], "other_endings": [], "bonding": "shortest distance across 1.67 Å (O–P, the film's atom first); contacts within 1.17 times their covalent radii and 0.7 Å of both atoms' shortest: O–P 1.2 per nm² at 1.67 Å, O–Ni 11.1 per nm² at 1.84–2.09 Å, Ru–P 1.2 per nm² at 2.46 Å, Ru–Ni 3.7 per nm² at 2.60–2.87 Å", "structure": {"cell_A": [[6.475, 6.254, 0.0], [-6.475, 6.254, 0.0], [0.0, 0.0, 38.4]], "symbols": "Ni Ni P Ni P Ni Ni Ni Ni Ni Ni P Ni P Ni Ni Ni Ni P Ni P Ni Ni Ni Ni Ni Ni P Ni P Ni Ni Ni Ni P Ni P Ni Ni Ni Ni Ni Ni P Ni P Ni Ni Ni Ni P Ni P Ni Ni Ni Ni Ni Ni P Ni P Ni Ni Ni Ni P Ni P Ni Ni Ni Ni Ni Ni P Ni P Ni Ni Ni Ni P Ni P Ni Ni Ni Ni Ni Ni P Ni P Ni Ni O Ru Ru O O O O Ru Ru O O O O Ru Ru O O O O Ru Ru O O O O Ru Ru O O O O Ru Ru O O O O Ru Ru O O O O Ru Ru O O O O Ru Ru O O O O Ru Ru O O O O Ru Ru O O O O Ru Ru O O O O Ru Ru O O O O Ru Ru O O O O Ru Ru O O O O Ru Ru O O O", "substrate_atoms": 96, "positions_from_the_learned_potential_A": [[-5.28, 5.36, 7.24], [2.18, 9.21, 7.29], [-3.13, 4.74, 7.41], [1.1, 6.92, 7.52], [-1.04, 7.45, 7.84], [0.1, 9.29, 8.32], [0.01, 11.84, 9.31], [-4.33, 4.32, 9.37], [2.15, 8.19, 9.67], [-0.01, 6.96, 9.8], [0.04, 9.59, 10.7], [-3.32, 5.22, 11.03], [-5.48, 5.62, 11.61], [-1.0, 7.9, 11.56], [2.14, 9.71, 11.93], [1.18, 7.3, 11.99], [-3.15, 5.23, 13.27], [-0.01, 9.07, 13.3], [1.15, 10.88, 13.68], [-1.18, 6.92, 13.65], [1.0, 7.29, 14.26], [2.2, 9.15, 14.5], [-4.34, 5.62, 15.39], [-0.04, 10.58, 15.55], [0.02, 8.2, 15.92], [2.21, 6.87, 16.07], [2.21, 9.68, 16.79], [1.05, 11.48, 17.26], [-3.33, 5.7, 17.77], [1.42, 7.92, 17.75], [0.06, 9.6, 18.02], [-1.08, 7.23, 18.02], [3.35, 5.36, 7.24], [-2.14, 9.21, 7.29], [-0.97, 10.99, 7.41], [-3.21, 6.92, 7.52], [1.12, 1.2, 7.84], [2.26, 3.03, 8.32], [2.17, 5.59, 9.31], [4.3, 4.32, 9.37], [-2.17, 8.19, 9.67], [-4.33, 6.96, 9.8], [2.2, 3.34, 10.7], [5.31, 5.22, 11.03], [3.16, 5.62, 11.61], [1.16, 1.64, 11.56], [-2.18, 9.71, 11.93], [-3.14, 7.3, 11.99], [-0.99, 11.48, 13.3], [2.14, 2.83, 13.3], [3.32, 4.63, 13.7], [-5.53, 6.94, 13.67], [-3.36, 7.35, 14.25], [-2.11, 9.18, 14.53], [4.33, 5.59, 15.47], [2.11, 4.31, 15.57], [-4.35, 8.23, 16.05], [-2.16, 6.96, 15.96], [-2.19, 9.57, 16.87], [3.14, 5.12, 17.35], [5.3, 5.58, 17.72], [-3.18, 7.93, 17.9], [2.15, 3.48, 18.42], [-5.12, 7.14, 18.47], [-0.96, 5.36, 7.24], [0.02, 2.96, 7.29], [1.19, 4.74, 7.41], [5.42, 6.92, 7.52], [3.28, 7.45, 7.84], [-2.06, 3.03, 8.32], [-2.15, 5.59, 9.31], [-0.02, 4.32, 9.37], [-0.01, 1.93, 9.67], [4.3, 6.96, 9.8], [-2.12, 3.34, 10.7], [0.99, 5.22, 11.03], [-1.16, 5.62, 11.61], [3.32, 7.9, 11.56], [-0.02, 3.45, 11.93], [-0.98, 1.04, 11.99], [1.17, 5.22, 13.3], [-2.16, 2.81, 13.29], [-1.0, 4.63, 13.67], [3.15, 6.91, 13.68], [5.32, 7.31, 14.3], [0.04, 2.92, 14.54], [-0.02, 5.59, 15.46], [-2.24, 4.35, 15.49], [4.23, 8.25, 15.93], [0.04, 0.79, 16.18], [-0.06, 3.4, 16.84], [-1.28, 5.15, 17.26], [1.0, 5.68, 17.9], [-1.13, 1.7, 17.79], [-2.42, 3.44, 18.32], [3.37, 7.07, 18.4], [2.74, 8.36, 31.16], [-0.5, 2.1, 29.9], [2.74, 6.79, 30.08], [4.74, 6.79, 30.05], [-5.75, 6.79, 30.06], [2.74, 8.36, 28.8], [-0.5, 2.1, 28.04], [2.74, 8.36, 26.86], [-0.5, 0.54, 26.83], [-4.99, 6.8, 26.84], [3.99, 6.8, 26.85], [-0.5, 2.11, 25.62], [2.74, 8.36, 24.91], [-0.5, 2.11, 23.7], [2.74, 6.8, 23.67], [4.72, 6.81, 23.7], [-5.72, 6.8, 23.69], [2.76, 8.38, 22.44], [-0.51, 2.14, 21.76], [2.64, 8.4, 20.5], [-0.53, 0.52, 20.65], [-5.01, 6.75, 20.44], [3.93, 6.85, 20.36], [-0.31, 1.95, 19.21], [2.74, 5.23, 31.16], [-0.5, 11.48, 29.9], [2.74, 3.67, 30.08], [-1.73, 9.92, 30.05], [0.73, 9.92, 30.06], [2.74, 5.23, 28.8], [-0.5, 11.48, 28.04], [2.74, 5.23, 26.86], [-0.5, 9.92, 26.83], [1.49, 9.92, 26.84], [-2.48, 9.93, 26.85], [-0.5, 11.49, 25.62], [2.74, 5.23, 24.91], [-0.5, 11.49, 23.73], [2.74, 3.66, 23.67], [-1.76, 9.92, 23.71], [0.76, 9.92, 23.7], [2.75, 5.23, 22.44], [-0.55, 11.49, 21.84], [2.71, 5.25, 20.5], [-0.57, 9.95, 20.63], [1.43, 9.96, 20.51], [-2.52, 9.94, 20.55], [-0.69, 11.52, 19.47], [-3.74, 8.36, 31.16], [-0.5, 8.35, 29.9], [-3.74, 6.79, 30.08], [-1.73, 6.79, 30.05], [0.73, 6.79, 30.06], [-3.74, 8.36, 28.8], [-0.5, 8.36, 28.04], [-3.74, 8.36, 26.86], [-0.5, 6.79, 26.83], [1.49, 6.8, 26.84], [-2.48, 6.8, 26.85], [-0.5, 8.36, 25.62], [-3.73, 8.36, 24.91], [-0.5, 8.35, 23.72], [-3.73, 6.79, 23.67], [-1.75, 6.78, 23.69], [0.76, 6.79, 23.68], [-3.73, 8.35, 22.44], [-0.54, 8.37, 21.81], [-3.69, 8.33, 20.47], [-0.5, 6.79, 20.61], [1.46, 6.83, 20.62], [-2.48, 6.74, 20.55], [-0.58, 8.41, 19.41], [-3.74, 5.23, 31.16], [-0.5, 5.23, 29.9], [-3.74, 3.67, 30.08], [-1.73, 3.66, 30.05], [0.73, 3.67, 30.06], [-3.74, 5.23, 28.8], [-0.5, 5.23, 28.04], [-3.74, 5.23, 26.86], [-0.5, 3.67, 26.83], [1.49, 3.67, 26.84], [-2.48, 3.67, 26.85], [-0.5, 5.23, 25.62], [-3.73, 5.23, 24.91], [-0.5, 5.22, 23.69], [-3.74, 3.67, 23.69], [-1.76, 3.67, 23.7], [0.76, 3.67, 23.69], [-3.73, 5.22, 22.45], [-0.5, 5.18, 21.75], [-3.74, 5.21, 20.51], [-0.46, 3.66, 20.51], [1.51, 3.63, 20.31], [-2.46, 3.66, 20.26], [-0.21, 5.28, 19.36]], "relaxed_positions_A": [[-5.28, 5.36, 7.24], [2.18, 9.21, 7.29], [-3.13, 4.74, 7.41], [1.1, 6.92, 7.52], [-1.04, 7.45, 7.84], [0.1, 9.29, 8.32], [0.01, 11.84, 9.31], [-4.33, 4.32, 9.37], [2.15, 8.19, 9.67], [-0.01, 6.96, 9.8], [0.04, 9.59, 10.7], [-3.32, 5.22, 11.03], [-5.48, 5.62, 11.61], [-1.0, 7.9, 11.56], [2.14, 9.71, 11.93], [1.18, 7.3, 11.99], [-3.15, 5.22, 13.28], [-0.02, 9.07, 13.31], [1.14, 10.89, 13.69], [-1.19, 6.93, 13.66], [1.01, 7.29, 14.27], [2.19, 9.15, 14.51], [-4.36, 5.65, 15.39], [-0.05, 10.56, 15.57], [0.03, 8.17, 15.96], [2.22, 6.85, 16.09], [2.21, 9.73, 16.78], [1.03, 11.5, 17.27], [-3.34, 5.76, 17.74], [1.5, 7.96, 17.8], [0.08, 9.56, 18.03], [-1.17, 7.29, 18.05], [3.35, 5.36, 7.24], [-2.14, 9.21, 7.29], [-0.97, 10.99, 7.41], [-3.21, 6.92, 7.52], [1.12, 1.2, 7.84], [2.26, 3.03, 8.32], [2.17, 5.59, 9.31], [4.3, 4.32, 9.37], [-2.17, 8.19, 9.67], [-4.33, 6.96, 9.8], [2.2, 3.34, 10.7], [5.31, 5.22, 11.03], [3.16, 5.62, 11.61], [1.16, 1.64, 11.56], [-2.18, 9.71, 11.93], [-3.14, 7.3, 11.99], [-0.99, 11.48, 13.3], [2.15, 2.83, 13.31], [3.31, 4.64, 13.72], [-5.54, 6.95, 13.68], [-3.37, 7.36, 14.27], [-2.11, 9.19, 14.57], [4.34, 5.57, 15.48], [2.1, 4.28, 15.59], [-4.35, 8.21, 16.16], [-2.15, 6.98, 15.96], [-2.2, 9.54, 16.92], [3.13, 5.13, 17.35], [5.32, 5.53, 17.75], [-3.21, 7.98, 18.06], [2.04, 3.55, 18.39], [-5.18, 7.12, 18.52], [-0.96, 5.36, 7.24], [0.02, 2.96, 7.29], [1.19, 4.74, 7.41], [5.42, 6.92, 7.52], [3.28, 7.45, 7.84], [-2.06, 3.03, 8.32], [-2.15, 5.59, 9.31], [-0.02, 4.32, 9.37], [-0.01, 1.93, 9.67], [4.3, 6.96, 9.8], [-2.12, 3.34, 10.7], [0.99, 5.22, 11.03], [-1.16, 5.62, 11.61], [3.32, 7.9, 11.56], [-0.02, 3.45, 11.93], [-0.98, 1.04, 11.99], [1.17, 5.22, 13.31], [-2.16, 2.82, 13.31], [-1.01, 4.64, 13.68], [3.16, 6.91, 13.69], [5.32, 7.31, 14.31], [0.05, 2.93, 14.55], [-0.02, 5.59, 15.46], [-2.25, 4.35, 15.51], [4.21, 8.25, 15.93], [0.02, 0.82, 16.21], [-0.09, 3.41, 16.86], [-1.28, 5.19, 17.28], [0.92, 5.73, 17.89], [-1.17, 1.75, 17.82], [-2.44, 3.49, 18.31], [3.42, 7.04, 18.44], [2.77, 8.35, 31.16], [-0.47, 2.09, 29.91], [2.77, 6.79, 30.09], [4.78, 6.78, 30.06], [-5.72, 6.79, 30.06], [2.77, 8.35, 28.81], [-0.46, 2.1, 28.05], [2.77, 8.36, 26.87], [-0.47, 0.54, 26.84], [-4.95, 6.79, 26.85], [4.02, 6.79, 26.85], [-0.46, 2.1, 25.63], [2.78, 8.35, 24.92], [-0.46, 2.11, 23.72], [2.78, 6.79, 23.68], [4.76, 6.8, 23.71], [-5.67, 6.8, 23.69], [2.77, 8.38, 22.45], [-0.5, 2.14, 21.79], [2.63, 8.4, 20.52], [-0.56, 0.52, 20.67], [-5.04, 6.75, 20.47], [3.94, 6.85, 20.41], [-0.33, 1.95, 19.25], [2.77, 5.22, 31.16], [-0.47, 11.47, 29.91], [2.77, 3.66, 30.09], [-1.7, 9.91, 30.06], [0.76, 9.91, 30.06], [2.77, 5.22, 28.81], [-0.46, 11.48, 28.05], [2.77, 5.23, 26.87], [-0.47, 9.92, 26.84], [1.52, 9.92, 26.85], [-2.45, 9.92, 26.85], [-0.46, 11.48, 25.63], [2.78, 5.23, 24.92], [-0.46, 11.49, 23.75], [2.79, 3.65, 23.67], [-1.72, 9.91, 23.74], [0.8, 9.92, 23.71], [2.78, 5.22, 22.46], [-0.55, 11.48, 21.86], [2.72, 5.25, 20.54], [-0.58, 9.94, 20.67], [1.42, 9.97, 20.54], [-2.51, 9.93, 20.56], [-0.71, 11.51, 19.52], [-3.71, 8.35, 31.16], [-0.47, 8.35, 29.91], [-3.71, 6.79, 30.09], [-1.7, 6.78, 30.06], [0.76, 6.79, 30.06], [-3.71, 8.35, 28.81], [-0.46, 8.35, 28.05], [-3.7, 8.36, 26.87], [-0.47, 6.79, 26.84], [1.52, 6.79, 26.85], [-2.45, 6.79, 26.85], [-0.46, 8.35, 25.63], [-3.7, 8.35, 24.92], [-0.46, 8.35, 23.73], [-3.68, 6.79, 23.67], [-1.72, 6.78, 23.72], [0.8, 6.79, 23.7], [-3.7, 8.34, 22.44], [-0.52, 8.36, 21.84], [-3.69, 8.34, 20.44], [-0.49, 6.78, 20.65], [1.45, 6.81, 20.65], [-2.45, 6.73, 20.57], [-0.55, 8.41, 19.44], [-3.71, 5.22, 31.16], [-0.47, 5.22, 29.91], [-3.71, 3.66, 30.09], [-1.7, 3.66, 30.06], [0.76, 3.66, 30.06], [-3.71, 5.22, 28.81], [-0.46, 5.22, 28.05], [-3.7, 5.23, 26.87], [-0.47, 3.66, 26.84], [1.52, 3.67, 26.85], [-2.45, 3.67, 26.85], [-0.46, 5.23, 25.63], [-3.7, 5.23, 24.92], [-0.46, 5.22, 23.72], [-3.7, 3.66, 23.68], [-1.72, 3.66, 23.71], [0.81, 3.66, 23.69], [-3.69, 5.21, 22.46], [-0.49, 5.18, 21.79], [-3.75, 5.23, 20.53], [-0.45, 3.67, 20.53], [1.51, 3.65, 20.34], [-2.45, 3.66, 20.27], [-0.23, 5.28, 19.4]], "largest_force_eV_per_A": 0.017}, "run_times": ["structure search with the learned potential PET-MAD and D3 (192 atoms): 475 s on 16 vCPUs (AMD EPYC).", "r²SCAN+rVV10 relaxation of a slab in our DFT code, 3 runs (96 to 192 atoms): 51 to 818 s each on 16 vCPUs (AMD EPYC, Intel Xeon).", "r²SCAN+rVV10 single point of a slab in our DFT code, 3 runs (96 to 192 atoms): 74 to 582 s each on 16 vCPUs (AMD EPYC, Intel Xeon)."]}